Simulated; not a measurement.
{"formula": "Cs2LiMnS4", "space_group": "Fddd", "property": "relaxed structure and formation energy", "method": {"name": "r²SCAN+rVV10", "program": "dft"}, "notes": ["A learned potential took the relaxation's first steps, and DFT finished it. No distortion of lower symmetry was looked for, except any that an order of spins or orbitals brings, so the crystal may be unstable against one.", "The hull is built from a list of measured and predicted phases of these elements, in the same method. Most of those were relaxed by a learned potential and then loosely by DFT, which in a few left the potential's cell as it was.", "In our tests the cohesive energies of 22 transition metals missed by 0.4 eV per atom on average, and a compound carries its elements' errors in proportion.", "Our list of phases has no other structure of this formula, so none was compared.", "Its gap is called direct or indirect in the zone of the magnetic cell, which is twice as large as the crystal's primitive cell and folds its bands.", "Without a U, the gap in r²SCAN+rVV10 of a compound with moments on an open d shell can be several times too narrow.", "r²SCAN+rVV10 can choose the wrong magnetic order, or give one to a crystal that really has none."], "values": {"formation_energy_eV_per_atom": -1.133, "energy_above_hull_meV_per_atom": 92, "cohesive_energy_eV_per_atom": 3.5, "band_gap_eV": 1.23, "gap_is_direct": false, "least_direct_gap_eV": 1.25, "density_g_per_cm3": 3.27, "volume_Å3_per_atom": 28.98, "magnetic_order": "antiferromagnetic", "kind_of_order_is_decided_in_this_method": true, "net_moment_μB_per_formula_unit": 0.0, "dimensions_of_bonding": 3, "is_polar": false, "nearest_neighbours_Å": {"Mn–S": 2.11, "Li–S": 2.37, "Cs–S": 3.47}, "neighbours": {"Cs": "8 S at 3.47 to 3.80 Å", "Li": "4 S at 2.37 Å [LiS₄ tetrahedron, angles 92 to 119°]", "Mn": "4 S at 2.11 Å [MnS₄ tetrahedron]", "S": "1 Mn at 2.11 Å, 1 Li at 2.37 Å and 4 Cs at 3.47 to 3.80 Å"}, "shortest_distances_of_other_pairs_Å": {"Li–Mn": 2.88}, "lowest_mixture_of_other_formulas": [{"formula": "CsLiMnS2", "space_group": "I-4m2", "share_of_atoms": 0.625, "formation_energy_eV_per_atom": -1.433, "structure_is_from": "the Materials Project"}, {"formula": "Cs2S5", "space_group": "P2_12_12_1", "share_of_atoms": 0.219, "formation_energy_eV_per_atom": -0.779, "structure_is_from": "the Materials Project"}, {"formula": "Cs2S3", "space_group": "Cmc2_1", "share_of_atoms": 0.156, "formation_energy_eV_per_atom": -1.021, "structure_is_from": "the Materials Project"}], "energy_above_that_mixture_meV_per_atom": 92}, "structure": {"origin_choice": 2, "cell": {"a": 5.759, "b": 13.373, "c": 24.083}, "sites": [["Cs", "16g", 0.125, 0.125, 0.3007], ["Li", "8a", 0.125, 0.125, 0.125], ["Mn", "8b", 0.125, 0.125, 0.625], ["S", "32h", 0.0895, 0.2846, 0.825]], "relaxed_in": "r²SCAN+rVV10", "before_relaxation": {"source": "a calculated one from the Alexandria database", "space_group": "Fddd", "origin_choice": 2, "cell": {"a": 5.811, "b": 13.895, "c": 24.778}, "sites": [["Cs", "16g", 0.125, 0.125, 0.3019], ["Li", "8a", 0.125, 0.125, 0.125], ["Mn", "8b", 0.125, 0.125, 0.625], ["S", "32h", 0.0875, 0.2868, 0.8262]]}}, "notes_on_the_results": {"notes": ["Through its 4 S, Li shares edges with 2 Mn. Through its 4 S, Mn shares edges with 2 Li. That count leaves out Cs.", "The formation energy is relative to bcc Cs, bcc Li, antiferromagnetic δ-Mn (lower in r²SCAN+rVV10 than its usual form) and orthorhombic S₈."], "on_the_method": {"known_error": "On compounds with a large volume per atom in our tests, it missed measured formation enthalpies by 0.06 eV per atom and volumes by 1.7% on average. Its competing phases and elements may have used any of our builds. Put on one zero, their energies agreed within 0.13 meV per atom in nine of ten, but about one magnetic run in fifty ended in another state."}}, "run_times": {"relaxation_and_ground_state": ["The learned potential PET-OMat, first guess at the structure, which DFT may not use (16 atoms): 11 s on 4 vCPUs (Intel Xeon).", "r²SCAN+rVV10 single point, 4 runs (16 atoms): from 13 s (30 k-points, light settings) to 29 s (30 k-points, spin-polarised, light settings) on 4 vCPUs (Intel Xeon), summing to 83 s.", "r²SCAN+rVV10 single point, 7 runs (spin-polarised): from 9 s (16 atoms, 40 k-points, light settings) to 28 s (32 atoms, 20 k-points, light settings) on 16 vCPUs, summing to 2.2 min.", "r²SCAN+rVV10 relaxation, 2 runs (16 atoms, spin-polarised): 14 s (20 k-points, 6 steps) and 14 s (48 k-points, 2 steps) on 16 vCPUs (Intel Xeon).", "r²SCAN+rVV10 single point with band energies, 3 runs (32 atoms, 60 k-points, spin-polarised): from 55 s (bands at 55 k-points) to 3.8 min (bands at 83 k-points) on 16 vCPUs, summing to 7.5 min.", "Together these used 2.8 vCPU-hours."]}}